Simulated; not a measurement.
{"formula": "La2NiScS5", "space_group": "Cmc2_1", "property": "band gap", "method": {"name": "HSE06, without phonons or spin–orbit coupling", "program": "dft", "known_error": "In our tests on 44 magnetic insulators of 3d metals, HSE06 missed the measured gap, mostly an edge of absorption, by 0.7 eV on average, and was usually too wide."}, "notes": ["Whether the gap is direct is judged in the zone of the magnetic cell, which is twice as large as the crystal's primitive cell and folds its bands.", "HSE06 can open a false gap in a magnetic chalcogenide, pnictide or intermetallic compound of V, Cr, Fe, Co or Ni that is really a metal, or make a real gap far too wide: in one of our tests three times the measured one.", "The remaining notes are on the crystal's structure and ground state.", "r²SCAN can give a metal moments that are too large, or that the real one lacks, and can choose the wrong order."], "caution": "The crystal's structure or ground state is in some doubt; see the notes after the results.", "values": {"band_gap_eV": 0.21, "gap_type": "indirect", "least_direct_gap_eV": 0.38, "sizes_of_the_largest_moments_within_atomic_spheres_μB": {"Ni": 0.9}}, "structure": {"cell": {"a": 3.932, "b": 16.336, "c": 11.731}, "sites": [["La", "4a", 0, 0.1186, 0], ["La", "4a", 0, 0.1221, 0.3572], ["Ni", "4a", 0, 0.4401, 0.0981], ["Sc", "4a", 0, 0.1814, 0.6789], ["S", "4a", 0, 0.0248, 0.6794], ["S", "4a", 0, 0.3061, 0.3314], ["S", "4a", 0, 0.3068, 0.0295], ["S", "4a", 0, 0.341, 0.6781], ["S", "4a", 0, 0.4989, 0.9254]], "relaxed_in": "r²SCAN", "starting_structure": "a calculated one from the Alexandria database"}, "ground_state": {"method": "r²SCAN", "program": "dft", "energy_above_hull_meV_per_atom": 41, "band_gap_eV": 0.0, "magnetic_order": "antiferromagnetic"}, "notes_on_the_results": {"notes": ["The remaining notes are on the crystal's structure and ground state.", "The ground state's bands, in r²SCAN, touch or overlap only slightly, and that functional can close a real gap."]}, "run_times": {"this_property": ["HSE06 single point with band energies, 4 runs (36 atoms, 12 k-points, spin-polarised): from 2.6 min to 2.9 min (both of those: bands at 7 k-points) on 32 vCPUs (AMD EPYC), summing to 11 min.", "PBEsol+U single point, 2 runs (36 atoms, 4 k-points, spin-polarised): 26 to 35 s each on 4 vCPUs (AMD EPYC).", "PBEsol+U search for the lowest filling of the orbitals (36 atoms, 4 k-points, spin-polarised, light settings): 2.0 min on 4 vCPUs (AMD EPYC).", "Together these used 6.1 vCPU-hours."]}}